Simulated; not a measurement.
{"formula": "KFe3(HPO4)2(H2PO4)F2", "space_group": "C2/c", "property": "Bader charges", "method": {"name": "r²SCAN+U (U = 2.5 eV on Fe), with Bader's analysis of the density", "program": "our DFT code", "known_error": "In our tests on over 100 crystals, our DFT code's and VASP's mean charges of an element differed by 0.01 e in the median, and by about 0.3 e at most, in perchlorates, where our DFT code's match a calculation with all the electrons."}, "notes": ["Sites are numbered by element in the order of the structure's list, and are given only where an element's atoms differ by 0.05 e or more.", "A Bader charge is not an oxidation state: in a salt it's usually smaller, and in an alloy it also counts how the atoms share the space.", "Our own script averages the atoms' charges, and gives any maximum of the density on a bond between two like atoms of a non-metal or metalloid to those atoms.", "The remaining notes are on the crystal's structure and ground state.", "In our tests on oxides, the gap in r²SCAN with a U missed measured ones by 0.5 eV on average, and was about as often too wide as too narrow.", "r²SCAN+U can choose the wrong magnetic order, or give one to a crystal that really has none."], "structure": {"cell": {"a": 20.056, "b": 7.626, "c": 7.55, "beta": 103.58}, "sites": [["K", "4e", 0, 0.1375, 0.25], ["Fe", "4c", 0.25, 0.25, 0], ["Fe", "8f", 0.1577, 0.4748, 0.3071], ["H", "8f", 0.0784, 0.268, 0.97], ["H", "8f", 0.1365, 0.0782, 0.2284], ["P", "4e", 0, 0.6296, 0.25], ["P", "8f", 0.1757, 0.1326, 0.5808], ["O", "8f", 0.0306, 0.2381, 0.9104], ["O", "8f", 0.0577, 0.4771, 0.7091], ["O", "8f", 0.1199, 0.0031, 0.6238], ["O", "8f", 0.141, 0.2182, 0.4004], ["O", "8f", 0.1952, 0.2647, 0.7363], ["O", "8f", 0.2385, 0.025, 0.5639], ["F", "8f", 0.1576, 0.3607, 0.0513]], "relaxed_in": "r²SCAN+U (U = 2.5 eV on Fe)", "starting_structure": "a measured one from the Crystallography Open Database"}, "values": {"mean_charges_e": {"K": 0.91, "Fe": 1.57, "H": 0.66, "P": 3.88, "O": -1.52, "F": -0.82}, "charges_of_unlike_sites_e": {"O1": -1.46, "O2": -1.55, "O3": -1.47, "O4": -1.55, "O5": -1.55, "O6": -1.55}, "mean_basin_volumes_Å3": {"K": 20.3, "Fe": 9.9, "H": 1.4, "P": 2.8, "O": 15.9, "F": 12.9}}, "ground_state": {"method": "r²SCAN+U", "program": "our DFT code", "energy_above_hull_meV_per_atom": 0, "magnetic_order": "antiferromagnetic"}, "run_times": {"this_property": ["Our DFT code, r²SCAN+U single point with Bader charges (50 atoms, 75 k-points, spin-polarised): 3.1 min on 16 vCPUs (AMD EPYC)."]}}